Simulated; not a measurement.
{"formula": "MnRhIr2", "space_group": "P4/mmm", "property": "magnetocrystalline anisotropy and orbital moments", "method": {"name": "r²SCAN with spin–orbit coupling, in the projected form, by second variation, summed by tetrahedra", "program": "dft", "known_error": "On 20 ferromagnetic metals in our tests, given their measured structures and orders, it had the measured easy direction for 16 and the anisotropy constant within a factor of two for 10, but another order can reverse its sign. r²SCAN has no unique form for spins that can tilt. On 60 random magnets with small cells, in the DFT code but with smearing, older PAW data and coarser k-meshes, the spin–orbit part in its multicollinear form, which we trust less, differed from the projected form's by a median of 21%, and had the other sign for 6. In the projected form, second variation came within 10% of self-consistent runs for 56 of the 58 of those that had both."}, "notes": ["With so heavy an element, second variation can be a third off a self-consistent result.", "The anisotropy is for 0 K, and includes the dipolar energy. We haven't tested the orbital moments against measurements.", "The remaining notes are on the crystal's structure and ground state.", "r²SCAN can give a metal moments that are too large, or that the real one lacks, and can choose the wrong order."], "caution": "The crystal's structure or ground state is in some doubt; see the notes after the results.", "structure": {"cell": {"a": 3.812, "c": 3.81}, "sites": [["Mn", "1a", 0, 0, 0], ["Rh", "1c", 0.5, 0.5, 0], ["Ir", "2e", 0, 0.5, 0.5]], "relaxed_in": "r²SCAN", "starting_structure": "a calculated one from the Open Quantum Materials Database"}, "values": {"anisotropy_constant_MJ_per_m3": 2.83, "anisotropy_energy_meV_per_magnetic_atom": 0.98, "easy_axis": "b", "hard_axis": "a", "direction_is_clear_of_the_k_point_error": true, "orbital_moments_μB": {"spins along b": {"Mn": 0.063, "Ir": -0.051}, "spins along c": {"Mn": 0.047, "Ir": -0.016}}}, "ground_state": {"method": "r²SCAN", "program": "dft", "energy_above_hull_meV_per_atom": 21, "magnetic_order": "antiferromagnetic"}, "notes_on_the_results": {"notes": ["In the calculated order, spins are opposed in 1/3 of the Mn–Mn pairs at 3.81 Å and in 2/3 at 5.39 Å. The real crystal's pattern can be another.", "Spin–orbit coupling is added to the collinear state by second variation. In r²SCAN the spin moments within atomic spheres are Mn ±3.52 μB.", "The easiest direction is b. Spins along c cost 0.98 meV per magnetic atom more, and along a, the hardest, 6.24. The barrier between the first two is K = 2.83 MJ/m³, to within about 0.16 from the k-points and how they are summed. The order has less symmetry than the crystal, and this is for the domain whose spins are reversed by the shortest step along b and kept by that along a.", "In meV per magnetic atom, the energy along c less that along b is made of +0.95 from spin–orbit coupling in second variation with smearing, +0.11 from removing the smearing and −0.08 from the dipolar fields between the atoms (without a sample's shape). Half the change in each element's spin–orbit energy is Mn −0.15, Rh +0.13, Ir +1.02. That splits what two elements cause together equally between them, and would add up to the first part if second order were exact.", "Orbital moments are means over a site's atoms, projected on orthogonalised (Löwdin) atomic orbitals, in second variation, and positive where parallel to the atom's spin.", "The dipolar part is summed over the spin density of the run without spin–orbit coupling. It leaves out each atom's field on itself, taking an atom to be all the points that lie nearest to it.", "In its projected form, r²SCAN sees the spin density only along the direction that is being tested, so a tilt of the spins away from that direction has no exchange field.", "The finest k-mesh has 13,230 points. The directions' energies are summed on it by tetrahedra, which have no smearing but converge more slowly with the k-mesh. The density, the spin and orbital moments and the elements' shares have a Gaussian smearing of 0.1 eV. The PAW data and the cutoff, of 627 eV, are the defaults of the DFT code.", "The remaining notes are on the crystal's structure and ground state.", "In its magnetic order, a distortion strains the crystal by up to 0.3%, which is averaged out in the structure that is given."]}, "run_times": {"this_property": ["r²SCAN single point (8 atoms, 490 k-points, spin-polarised): 29 s on 8 vCPUs (Intel Xeon).", "NumPy and SciPy, dipolar sum over the spin density: 3 s on 8 vCPUs (Intel Xeon).", "r²SCAN single point with force-theorem magnetic anisotropy, continued from the converged state, 2 runs (8 atoms, 490 k-points, spin-polarised): 3.1 min (3,920-point k-mesh for the non-self-consistent bands) and 6.5 min (13,230-point k-mesh for the non-self-consistent bands) on 8 vCPUs (Intel Xeon).", "Together these used 81 vCPU-minutes."]}}